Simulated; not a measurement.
{"material": "amorphous SiO₂/largely crystalline HfO₂ with an oxide layer of 75% Nb and 25% Be", "family": "dipole layers between amorphous silica and largely crystalline hafnia", "design": {"dopant": "Nb", "codopant": "Be", "share": 25}, "added_cations_1e14_per_cm2": {"Be": 1.81, "Nb": 5.44}, "method": "Learned potentials made this structure. NEP89 quenched the two films, and PET-MAD relaxed them, and then, with every mass set to 25 u, melted the middle of the stack at 5000 K, held it at 3200 K for 4.5 ps, cooled it to 1400 K in 9 ps and then to 100 K, and relaxed it. r²SCAN at 500 eV (PAW, Γ point, dipole correction) then relaxed it for up to 12 steps, towards 0.12 eV/Å. Atoms tagged 0 stayed where the potentials put them, and those tagged 2 moved as one body. The undoped stacks' and crystalline oxides' values were calculated beforehand in the DFT code, with the same PAW files. A threshold shift is the vacuum step of a blank, which is the same stack with a layer of HfO₂, less this stack's.", "check_against_measurements": "This method missed its check: for six elements, differences between mean shifts were 0.32 V off, where 0.25 was allowed and predicting no change gives 0.44. That supports a large change's direction, and not its size. The other quantities are unchecked. No measured shift was compared for Be. No measured shift was compared for Nb.", "limits": "There is no silicon channel, gate metal or fixed charge, and the layer was put at the interface by hand. The potentials have no explicit long-range electrostatics. PET-MAD's energies favour large dipoles more than r²SCAN's do, so it probably exaggerates differences between layers. The slab's free faces can set its gap. The melt's height is fixed by an assumed volume for each oxide, which the added thickness mostly repeats.", "note": "This is one small glass. Its step scatters from glass to glass by 0.6 to 1.2 V, depending on the layer, so only the mean of many is a prediction. A state's shares are as the DFT code divides it among the atoms, and another division would give other shares.", "zero_of_the_shifts": "The blank only adds HfO₂ to HfO₂, which should shift nothing, yet its vacuum step lies 0.26 ± 0.05 V from that of the stack with no layer, for an unknown cause. So the zero of these shifts is unsure by about that much, and those from the blank were mostly more negative than the measured ones. This layer's mean shift is negative from the blank and positive from the stack with no layer, so the calculation doesn't show which way it moves a threshold.", "threshold_shift_of_all_cells_V": {"mean": -0.161, "standard_error": 0.064, "cells": 128, "mean_from_the_stack_with_no_layer": 0.104}, "r2SCAN": {"vacuum_step_hafnia_less_silica_eV": -1.128, "slab_gap_eV": 2.844, "highest_filled_state_shares": {"Si": 0.0, "O": 0.94, "Hf": 0.04, "Be": 0.0, "Nb": 0.01}, "lowest_empty_state_shares": {"Si": 0.01, "O": 0.29, "Hf": 0.02, "Be": 0.0, "Nb": 0.68}, "threshold_shift_V": -0.705, "largest_force_left_eV_per_angstrom": 0.1, "dopants": {"Be": {"effective_coordination_number": 3.75, "oxygen_bond_angstrom": 1.636, "share_of_its_oxygens_on_Si": 0.25, "share_of_its_oxygens_on_Hf": 0.88}, "Nb": {"effective_coordination_number": 4.97, "oxygen_bond_angstrom": 1.953, "share_of_its_oxygens_on_Si": 0.23, "share_of_its_oxygens_on_Hf": 0.7}}, "Si_O_Si_bridges": 43, "oxygens_on_one_Si": 10, "O_O_bonds": 0}, "structure_from_the_learned_potentials": {"cell_angstrom": [10.5, 10.5, 29.0], "elements": "Si O O O O Si O Si O O O O O O O O Si O O O O Si Si O Si Si Si Si O O O O O O O O O Si O O O Si Si O O O Si O Si Si Si Si O O Si O O O O O O O Si Si O O Si Si O Si O O Hf O O O Hf O O Hf O Hf Hf Hf O O O Hf Hf Hf O O O O O O O O O O O Hf O Hf Hf O O O Hf Hf O Hf O Hf O O O O O Hf Hf O O O O O Hf O O O O Hf Hf O Hf O O O O O O O Hf Hf O O O O O O O Be O Nb O O O O O Nb O Nb Nb O Be Nb O Nb O", "tags": "1111100110011010000000000111011101111111110010011001101101101011000000012121111111212112121212121221222211211111112122222122211122122111222212221111111111111111111111111", "positions_angstrom": [[2.579, 9.768, 10.784], [6.84, 4.493, 11.784], [2.12, 2.116, 12.666], [0.18, 7.638, 11.358], [3.98, 10.426, 10.293], [8.188, 0.898, 6.708], [1.486, 5.811, 5.059], [7.626, 8.698, 13.772], [2.27, 6.466, 12.254], [5.612, 6.841, 7.055], [10.018, 4.666, 8.318], [8.758, 3.452, 10.426], [8.344, 7.74, 12.706], [2.063, 1.444, 7.679], [8.699, 8.871, 10.301], [3.98, 1.221, 5.73], [5.26, 0.381, 6.301], [0.76, 6.857, 7.374], [5.217, 0.581, 7.902], [10.128, 4.132, 5.812], [8.543, 2.496, 7.034], [6.962, 6.324, 7.854], [1.515, 7.2, 5.968], [6.756, 0.891, 5.896], [4.861, 9.972, 9.01], [1.594, 7.012, 10.898], [10.136, 2.541, 10.482], [8.54, 3.138, 15.29], [9.312, 0.175, 5.734], [7.553, 10.178, 13.024], [8.733, 6.107, 10.768], [2.58, 8.204, 10.451], [3.102, 7.544, 6.182], [1.998, 10.115, 12.246], [6.491, 2.246, 13.117], [6.227, 8.267, 14.466], [6.266, 9.462, 9.63], [1.938, 3.564, 11.995], [1.456, 10.459, 9.899], [10.318, 1.714, 9.089], [6.849, 5.342, 9.233], [6.574, 3.887, 13.255], [1.259, 4.335, 5.772], [4.125, 8.691, 8.317], [1.464, 5.94, 9.669], [7.865, 5.227, 6.988], [2.407, 1.551, 6.049], [0.545, 0.584, 14.127], [9.077, 7.605, 11.258], [0.943, 5.465, 8.195], [9.067, 4.085, 7.067], [7.728, 9.155, 9.032], [7.858, 4.171, 14.254], [0.387, 9.993, 7.598], [1.05, 0.895, 12.649], [6.539, 0.491, 15.164], [1.448, 0.438, 5.353], [10.277, 1.428, 11.712], [5.091, 6.695, 11.679], [7.754, 7.709, 8.287], [0.943, 4.361, 13.106], [8.077, 10.421, 8.053], [7.788, 4.826, 10.498], [7.28, 1.044, 13.834], [0.643, 8.482, 5.415], [5.111, 9.277, 5.976], [0.287, 9.986, 5.975], [4.492, 8.036, 6.86], [2.027, 2.975, 5.315], [0.948, 0.635, 8.599], [1.867, 4.512, 7.275], [0.972, 3.47, 10.693], [8.482, 9.786, 22.403], [8.714, 1.104, 19.123], [4.601, 9.779, 23.889], [6.001, 4.374, 18.014], [10.096, 7.95, 19.786], [3.683, 9.754, 20.337], [6.006, 6.075, 16.213], [5.114, 0.618, 16.639], [3.555, 6.199, 20.162], [2.082, 9.769, 17.908], [0.647, 1.024, 23.5], [2.273, 6.111, 18.469], [7.367, 1.037, 22.119], [1.004, 4.437, 18.218], [8.699, 0.162, 16.872], [5.899, 1.032, 23.513], [7.534, 2.826, 18.677], [3.239, 6.27, 22.408], [8.519, 4.632, 18.46], [1.792, 9.772, 23.927], [0.43, 6.506, 15.131], [4.601, 6.273, 23.89], [3.039, 8.104, 18.64], [1.794, 6.269, 23.927], [8.615, 9.423, 20.288], [7.046, 6.285, 23.941], [1.796, 2.77, 23.926], [3.986, 6.98, 14.399], [4.651, 4.529, 21.925], [0.649, 8.022, 23.504], [4.647, 1.027, 21.928], [0.648, 4.522, 23.503], [10.395, 0.664, 15.95], [3.499, 4.275, 18.238], [4.604, 2.781, 23.882], [8.669, 1.689, 14.475], [2.052, 2.69, 18.615], [7.115, 6.138, 18.044], [5.464, 7.617, 18.065], [4.85, 0.955, 19.876], [0.875, 6.296, 20.054], [10.053, 4.667, 19.808], [9.894, 1.036, 21.916], [4.68, 2.506, 16.19], [9.899, 8.03, 21.92], [4.652, 8.021, 21.931], [9.852, 9.785, 23.874], [5.898, 4.532, 23.515], [8.484, 6.285, 22.408], [0.678, 9.395, 16.413], [7.369, 8.033, 22.123], [7.047, 2.783, 23.935], [7.044, 9.783, 23.932], [6.058, 6.199, 19.899], [4.899, 4.494, 19.834], [0.55, 7.186, 17.755], [2.12, 1.022, 22.112], [9.853, 6.28, 23.882], [6.05, 9.608, 19.723], [8.482, 2.786, 22.404], [3.237, 9.773, 22.41], [8.748, 3.023, 20.376], [4.577, 4.511, 16.329], [8.575, 6.364, 16.476], [9.896, 4.534, 21.919], [2.125, 8.02, 22.118], [7.369, 4.539, 22.124], [2.121, 4.521, 22.113], [0.8, 9.543, 19.312], [9.855, 2.782, 23.876], [5.9, 8.029, 23.517], [3.237, 2.773, 22.405], [3.556, 0.845, 18.229], [3.383, 4.212, 11.84], [0.589, 2.541, 19.883], [6.556, 9.452, 17.029], [8.713, 8.247, 18.131], [8.824, 6.337, 20.255], [10.144, 3.426, 15.561], [9.79, 1.692, 20.258], [6.008, 2.788, 20.089], [0.922, 4.708, 14.903], [6.258, 1.123, 18.254], [3.429, 2.649, 20.221], [7.797, 2.85, 16.641], [3.534, 6.367, 16.794], [5.248, 4.549, 13.945], [4.046, 5.871, 12.739], [8.616, 8.897, 15.106], [4.692, 8.028, 19.723], [9.858, 7.602, 16.349], [1.238, 1.317, 17.28], [7.612, 9.935, 16.01], [4.888, 7.691, 15.857], [2.581, 4.306, 15.443], [7.77, 9.98, 18.648], [3.938, 9.402, 16.315]]}, "structure_after_r2SCAN": {"cell_angstrom": [10.5, 10.5, 29.0], "elements": "Si O O O O Si O Si O O O O O O O O Si O O O O Si Si O Si Si Si Si O O O O O O O O O Si O O O Si Si O O O Si O Si Si Si Si O O Si O O O O O O O Si Si O O Si Si O Si O O Hf O O O Hf O O Hf O Hf Hf Hf O O O Hf Hf Hf O O O O O O O O O O O Hf O Hf Hf O O O Hf Hf O Hf O Hf O O O O O Hf Hf O O O O O Hf O O O O Hf Hf O Hf O O O O O O O Hf Hf O O O O O O O Be O Nb O O O O O Nb O Nb Nb O Be Nb O Nb O", "tags": "1111100110011010000000000111011101111111110010011001101101101011000000012121111111212112121212121221222211211111112122222122211122122111222212221111111111111111111111111", "positions_angstrom": [[2.594, 9.782, 10.787], [6.849, 4.591, 11.72], [2.31, 2.135, 12.419], [0.194, 7.675, 11.358], [3.994, 10.435, 10.297], [8.188, 0.898, 6.708], [1.486, 5.811, 5.059], [7.64, 8.803, 13.661], [2.277, 6.508, 12.252], [5.612, 6.841, 7.055], [10.018, 4.666, 8.318], [8.803, 3.492, 10.426], [8.335, 7.783, 12.639], [2.063, 1.444, 7.679], [8.732, 8.905, 10.262], [3.98, 1.221, 5.73], [5.26, 0.381, 6.301], [0.76, 6.857, 7.374], [5.217, 0.581, 7.902], [10.128, 4.132, 5.812], [8.543, 2.496, 7.034], [6.962, 6.324, 7.854], [1.515, 7.2, 5.968], [6.756, 0.891, 5.896], [4.861, 9.972, 9.01], [1.599, 7.039, 10.89], [10.18, 2.578, 10.436], [8.586, 3.245, 15.173], [9.312, 0.175, 5.734], [7.59, 10.278, 12.898], [8.776, 6.146, 10.704], [2.582, 8.229, 10.434], [3.102, 7.544, 6.182], [2.012, 10.128, 12.255], [6.52, 2.341, 13.01], [6.243, 8.398, 14.353], [6.267, 9.456, 9.623], [2.046, 3.6, 11.81], [1.475, 10.491, 9.904], [10.297, 1.7, 9.069], [6.858, 5.35, 9.216], [6.592, 3.974, 13.177], [1.259, 4.335, 5.772], [4.125, 8.691, 8.317], [1.462, 5.964, 9.665], [7.865, 5.227, 6.988], [2.407, 1.551, 6.049], [0.73, 0.865, 14.121], [9.1, 7.64, 11.212], [0.943, 5.465, 8.195], [9.067, 4.085, 7.067], [7.728, 9.159, 9.019], [7.879, 4.277, 14.156], [0.387, 9.993, 7.598], [1.165, 0.995, 12.595], [6.573, 0.608, 15.044], [1.448, 0.438, 5.353], [10.356, 1.517, 11.703], [5.087, 6.822, 11.57], [7.754, 7.709, 8.287], [1.023, 4.322, 12.946], [8.077, 10.421, 8.053], [7.831, 4.864, 10.457], [7.32, 1.141, 13.717], [0.643, 8.482, 5.415], [5.111, 9.277, 5.976], [0.287, 9.986, 5.975], [4.492, 8.036, 6.86], [2.027, 2.975, 5.315], [0.948, 0.635, 8.599], [1.867, 4.512, 7.275], [1.049, 3.481, 10.529], [8.487, 9.924, 22.269], [8.739, 1.232, 18.994], [4.606, 9.917, 23.755], [6.034, 4.504, 17.896], [10.112, 8.093, 19.658], [3.681, 9.9, 20.2], [6.038, 6.213, 16.104], [5.124, 0.755, 16.504], [3.567, 6.331, 20.034], [2.1, 9.899, 17.785], [0.652, 1.162, 23.366], [2.293, 6.246, 18.34], [7.372, 1.175, 21.986], [1.026, 4.567, 18.122], [8.685, 0.28, 16.751], [5.904, 1.17, 23.38], [7.547, 2.946, 18.555], [3.244, 6.408, 22.275], [8.548, 4.742, 18.329], [1.797, 9.91, 23.793], [0.41, 6.607, 14.949], [4.606, 6.411, 23.757], [3.042, 8.24, 18.53], [1.799, 6.407, 23.794], [8.617, 9.548, 20.157], [7.052, 6.423, 23.807], [1.802, 2.908, 23.793], [4.03, 7.081, 14.288], [4.656, 4.667, 21.792], [0.654, 8.16, 23.37], [4.652, 1.165, 21.794], [0.654, 4.66, 23.369], [10.402, 0.807, 15.873], [3.522, 4.406, 18.106], [4.609, 2.919, 23.748], [8.715, 1.793, 14.352], [2.062, 2.822, 18.508], [7.151, 6.257, 17.959], [5.474, 7.73, 17.977], [4.859, 1.098, 19.741], [0.883, 6.445, 19.919], [10.074, 4.8, 19.677], [9.899, 1.174, 21.782], [4.716, 2.645, 16.061], [9.904, 8.168, 21.786], [4.657, 8.159, 21.797], [9.857, 9.923, 23.74], [5.903, 4.67, 23.382], [8.49, 6.423, 22.275], [0.669, 9.525, 16.299], [7.374, 8.171, 21.989], [7.052, 2.921, 23.802], [7.049, 9.921, 23.799], [6.088, 6.305, 19.8], [4.919, 4.631, 19.712], [0.59, 7.308, 17.598], [2.126, 1.16, 21.978], [9.858, 6.418, 23.748], [6.05, 9.748, 19.589], [8.488, 2.924, 22.271], [3.242, 9.911, 22.276], [8.76, 3.147, 20.246], [4.609, 4.647, 16.233], [8.602, 6.509, 16.389], [9.901, 4.672, 21.786], [2.13, 8.158, 21.985], [7.374, 4.676, 21.991], [2.126, 4.659, 21.98], [0.817, 9.678, 19.186], [9.86, 2.92, 23.742], [5.905, 8.167, 23.384], [3.242, 2.911, 22.271], [3.572, 0.974, 18.092], [3.453, 4.324, 11.658], [0.605, 2.671, 19.774], [6.557, 9.553, 16.894], [8.762, 8.415, 17.989], [8.822, 6.48, 20.086], [10.181, 3.57, 15.434], [9.803, 1.829, 20.137], [6.019, 2.917, 19.965], [0.958, 4.818, 14.712], [6.272, 1.25, 18.119], [3.438, 2.781, 20.093], [7.856, 2.944, 16.526], [3.562, 6.511, 16.68], [5.263, 4.637, 13.85], [4.096, 5.954, 12.641], [8.643, 9.03, 14.976], [4.692, 8.177, 19.61], [9.896, 7.726, 16.199], [1.221, 1.445, 17.208], [7.613, 10.046, 15.883], [4.902, 7.822, 15.749], [2.592, 4.454, 15.328], [7.789, 10.11, 18.51], [3.947, 9.532, 16.181]]}, "run_times": ["melt and quench of 2 cells with the learned potential PET-MAD, 64 runs (169 atoms): 3,645 to 6,798 s each on 4 vCPUs (AMD EPYC).", "r²SCAN relaxation, 128 runs (169 atoms): 113 to 1,267 s each on 16 vCPUs (AMD EPYC, Intel Xeon).", "HSE06 single point, 4 runs (169 atoms): 490 to 841 s each on 16 vCPUs (AMD EPYC, Intel Xeon)."]}